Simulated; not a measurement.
{"formula": "Zr3NiAu2Zn3", "space_group": "P-62m", "property": "optical response and colour of a metal", "method": {"name": "r²SCAN", "program": "dft", "known_error": "In our tests on 21 metals, its reflectance near 633 nm missed the measured one by 4 percentage points in the median, but by 19 to 28 in copper, TiN and AuAl₂, and in an earlier test by 38 in VN."}, "notes": ["The spectrum is that of independent particles, without local fields or spin–orbit coupling. The free electrons' damping isn't calculated, but taken as 0.1 eV. The transitions between bands are smeared by 0.1 eV, and their lifetimes, which would smooth peaks and dips, are left out.", "A reflectance is a flat surface's at normal incidence, and the colour is that of its mirror reflection in daylight. They and ε are means over polarisations. The film is free-standing and has that mean ε, and the sunlight is AM1.5G. The sphere is far smaller than the wavelength, and a value for a range is a mean over photon energy.", "r²SCAN puts the filled d bands of Au too high, so any transitions from them begin too low, in a true metal by some tenths of an eV.", "The lowest plasmon is taken as the first energy at which ε₁ rises through zero with an ε₂ under 2, or under 5 if that zero is sharp. The strongest peak of energy loss can lie far higher. Over 8 eV ε₁ often grazes zero, so the plasmon can be many eV wide, and another zero could have counted. Its energy hasn't been tested against measurement."], "caution": "The crystal's structure or ground state is in some doubt; see the notes after the results.", "values": {"unscreened_plasma_energy_of_free_electrons_eV": 3.16, "least_unscreened_plasma_energy_over_polarisations_eV": 1.84, "polarisation_of_plasmon_and_onset": "along c", "lowest_plasmon_eV": 14.29, "interband_onset_eV": null, "reflectance_percent": {"450 nm": 52, "550 nm": 57, "633 nm": 59, "650 nm": 59}, "permittivity_at_633_nm": {"ε1": -2.0, "ε2": 25}, "interband_ε2": {"0.5 eV": 52, "0.75 eV": 43, "1 eV": 29, "1.25 eV": 31, "1.5 eV": 31, "2 eV": 24, "3 eV": 13, "5 eV": 8.5}, "plasmonic_quality_−ε1/ε2_at_633_nm": 0.08, "colour_CIELAB": {"L*": 80, "a*": -1, "b*": 4, "C*": 5}, "sunlight_absorbed_by_an_opaque_piece_percent": 42, "daylight_through_a_10_nm_film_percent": 21, "width_of_hyperbolic_range_eV": 0.0, "absorption_of_a_small_sphere_in_water_um2_per_um3": {"400 to 700 nm": 15, "700 to 1350 nm": 4.5}, "mean_interband_ε2_from_800_to_2500_nm": 36}, "structure": {"cell": {"a": 7.064, "c": 3.611}, "sites": [["Zr", "3f", 0.3852, 0, 0], ["Ni", "1a", 0, 0, 0], ["Au", "2d", "1/3", "2/3", 0.5], ["Zn", "3g", 0.754, 0, 0.5]], "relaxed_in": "r²SCAN", "starting_structure": "a calculated one from the Open Quantum Materials Database"}, "ground_state": {"method": "r²SCAN", "program": "dft", "energy_above_hull_meV_per_atom": 32, "magnetic_order": "none"}, "notes_on_the_results": {"notes": ["The free electrons' plasma energy is 3.16 eV (1.8 across c and 4.8 along c). The plasmon is given for light polarised along c, where the crystal conducts best. That polarisation's ε₁ first rises through zero at 1.11 eV, but with an ε₂ of 29 that is too damped to count as a plasmon. The lowest zero that is sharp, or has little loss, is the plasmon at 14.29 eV.", "For light polarised along c, the ε₂ of the transitions between bands is already over 1 at 0.3 eV, the lowest energy that is looked at, so no onset is given. A clear window, in which it stays under 1 just above the plasmon, is looked for only where the plasmon lies under 5 eV.", "At 633 nm, by axis, ε is −4.4 + 26i across c and 2.6 + 22i along c. Depending on the polarisation, it reflects 61% across c and 54% along c, a contrast of 7 points.", "The absorption of a small sphere of it in water has no strong, clear peak between 0.5 and 5 eV, but rises to 55 μm² per μm³ by 5 eV. The sphere's plasmon needs ε₁ near −3.5 and a small ε₂.", "From 5.18 eV to 5.94 eV, ε₁ is negative for one polarisation and positive for another, and that is the widest of several such stretches. But to count as hyperbolic it has to be larger in size than ε₂ in both, and no such range is 0.05 eV wide. Within that stretch it comes nearest at 5.80 eV, where ε is 0.91 + 8.1i across c and −2.0 + 7.6i along c.", "The remaining notes are on the crystal's structure and ground state.", "Started from a learned potential's guess instead, DFT relaxes the crystal into another form, with space group P-62m and 17.32 Å³ per atom, which is 10 meV per atom lower, and which the energy above the hull doesn't count."]}, "run_times": {"this_property": ["r²SCAN single point with independent-particle optics (9 atoms, 432 k-points, 133 bands, k·p interpolation between the k-points): 85 s on 4 vCPUs (AMD EPYC)."]}}